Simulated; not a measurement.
{"formula": "TlCuMnCl5", "space_group": "C2/c", "property": "refractive index and optical absorption", "method": {"name": "r²SCAN+U+rVV10 by independent particles, moved to HSE06's gap, without excitons, local fields, phonons or spin–orbit coupling", "program": "dft", "known_error": "We have no test on magnets, and in our tests on 54 other crystals with direct gaps over 1.2 eV, it missed the refractive index measured below the gap by 3% on average."}, "notes": ["HSE06 can hold up moments and open a false gap in a compound that is really a metal, as many with one d electron or a mixed valence are.", "The onsets share the error of HSE06's gap. In our tests on 44 magnetic insulators of 3d metals, HSE06 missed the measured gap, mostly an edge of absorption, by 0.7 eV on average, and was usually too wide.", "Coordinates of k are in the reciprocal axes of the conventional cell.", "The remaining notes are on the crystal's structure and ground state.", "r²SCAN binds monovalent Cu in halides too weakly against divalent Cu and the metal, by 0.3 to 0.5 eV for each Cu atom in our tests against measurement. So it makes the real CuCl, CuBr and CuI unstable, and halides with less Cu too stable.", "r²SCAN+U+rVV10 can choose the wrong magnetic order, or give one to a crystal that really has none."], "caution": "Some of these results are doubtful; see the notes after them.", "structure": {"cell": {"a": 7.861, "b": 11.847, "c": 9.138, "beta": 110.49}, "sites": [["Tl", "4e", 0, 0.3344, 0.25], ["Cu", "4e", 0, 0.6758, 0.25], ["Mn", "4a", 0, 0, 0], ["Cl", "4e", 0, 0.0696, 0.25], ["Cl", "8f", 0.0793, 0.2042, 0.5932], ["Cl", "8f", 0.1697, 0.4425, 0.9383]], "relaxed_in": "r²SCAN+U+rVV10 (U = 1.7 eV on Mn)", "starting_structure": "a calculated one from the Alexandria database"}, "values": {"refractive_index_at_long_wavelengths": 2.31, "electronic_permittivity": 5.35, "refractive_index_at_589_nm": 1.48, "refractive_index_at_589_nm_by_polarisation": {"at 50° from a": 0.85, "at 30° from c": 1.6, "along b": 1.9}, "birefringence_at_long_wavelengths": 0.488, "birefringence_at_589_nm": 1.048, "abbe_number": null, "onset_of_direct_absorption_at_1_per_μm_eV": 1.3, "onset_above_band_gap_eV": 0.14, "onset_of_direct_absorption_at_10_per_μm_eV": 1.32, "direct_absorption_at_589_nm_per_μm": 14, "efficiency_of_an_ideal_solar_cell_0.5_μm_thick_by_direct_absorption_percent": 28.5}, "ground_state": {"method": "r²SCAN+U+rVV10", "program": "dft", "energy_above_hull_meV_per_atom": 63, "magnetic_order": "ferrimagnetic"}, "notes_on_the_results": {"notes": ["Every transition is moved up by 1.08 eV, which makes the least direct gap 1.30 eV, as in HSE06. The band gap in HSE06 is 1.16 eV, and without phonons nothing is absorbed between the two.", "The transition across r²SCAN+U+rVV10's least direct gap, at the zone-boundary point k = (0.5, 0.5, 0), is weak: its Kane energy 2|p|²/m is 0.24 eV, as a mean over polarisations. No transition at that point up to 3.0 eV higher has a mean Kane energy of 1 eV. But absorption is strong just above that gap, so the transition across the least direct gap doesn't describe the edge.", "The polarisations' onsets lie close together: their spread, from where one reaches 1 per μm to where all do, is 0.05 eV.", "Up to 8 eV, the mean ε₂, smoothed by 0.1 eV, has peaks of 5.0 at 1.7 eV, 0.84 at 3.9 eV and 4.5 at 7.5 eV.", "Light of 589 nm lies above the direct gap, so the index there is the real part of a complex one, which we haven't tested and which can change fast with the wavelength. The mean index doesn't rise from 656 nm to 486, where it is 1.88 and 1.63, so it has no Abbe number.", "Sunlight (AM1.5G) offers 41.8 mA/cm² above the band gap of 1.16 eV, of which a film 500 nm thick on a mirror, with no reflection at its front, absorbs 35.8 by direct transitions. With only the radiative loss of a perfect absorber with that gap, a film's efficiency would be 28.5%. That is as uncertain as the absorption near the edge.", "The shift exceeds the gap that it corrects, so the strength of the absorption near the edge is uncertain. Where that absorption is strong, the index is uncertain too, even at long wavelengths. In a magnet one shift for all transitions is crude, and those within an ion's own shell, which colour many such crystals, are missing. If p, d or f levels of Tl form a band edge, spin–orbit coupling mixes them, which can brighten a weak or forbidden transition, though not one that parity forbids.", "The remaining notes are on the crystal's structure and ground state.", "The crystal has moments on Cu, which has no U, and in our tests on such compounds so narrow a gap in r²SCAN+U+rVV10 was typically a seventh of HSE06's."]}, "run_times": {"this_property": ["HSE06 single point with band energies (16 atoms, 3×3×3 k-mesh, bands at 8 k-points, spin-polarised): 87 s on 16 vCPUs (Intel Xeon).", "r²SCAN+U+rVV10 single point with independent-particle optics (16 atoms, 96 k-points, 48-point k-mesh for the optics, 169 bands, k·p interpolation between the k-points, spin-polarised): 1.7 min on 16 vCPUs (Intel Xeon).", "r²SCAN+U+rVV10 single point with independent-particle optics (16 atoms, 96 k-points, 1 k-point for the optics, 31 empty bands, spin-polarised): 67 s on 16 vCPUs (Intel Xeon).", "Together these used 69 vCPU-minutes."]}}